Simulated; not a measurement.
{"formula": "Mg2Ag7Al2", "space_group": "Imm2", "property": "optical response and colour of a metal", "method": {"name": "r²SCAN", "program": "dft", "known_error": "In our tests on 21 metals, its reflectance near 633 nm missed the measured one by 4 percentage points in the median, but by 19 to 28 in copper, TiN and AuAl₂, and in an earlier test by 38 in VN."}, "notes": ["The spectrum is that of independent particles, without local fields or spin–orbit coupling. The free electrons' damping isn't calculated, but taken as 0.1 eV. The transitions between bands are smeared by 0.1 eV, and their lifetimes, which would smooth peaks and dips, are left out.", "A reflectance is a flat surface's at normal incidence, and the colour is that of its mirror reflection in daylight. They and ε are means over polarisations. The film is free-standing and has that mean ε, and the sunlight is AM1.5G. The sphere is far smaller than the wavelength, and a value for a range is a mean over photon energy. The dip is the lowest clear local minimum from 390 to 750 nm, and its place is only rough.", "r²SCAN puts the filled d bands of Ag too high, so any transitions from them begin too low, in a true metal by some tenths of an eV.", "The lowest plasmon is taken as the first energy at which ε₁ rises through zero with an ε₂ under 2, or under 5 if that zero is sharp."], "values": {"unscreened_plasma_energy_of_free_electrons_eV": 5.75, "least_unscreened_plasma_energy_over_polarisations_eV": 4.44, "polarisation_of_plasmon_and_onset": "along a", "lowest_plasmon_eV": null, "interband_onset_eV": null, "reflectance_percent": {"450 nm": 72, "550 nm": 69, "633 nm": 68, "650 nm": 68}, "permittivity_at_633_nm": {"ε1": -13, "ε2": 21}, "dip_in_reflectance": {"wavelength_nm": 600, "reflectance_percent": 68}, "interband_ε2": {"0.5 eV": 124, "0.75 eV": 40, "1 eV": 40, "1.25 eV": 33, "1.5 eV": 28, "2 eV": 21, "3 eV": 9.3, "5 eV": 2.8}, "plasmonic_quality_−ε1/ε2_at_633_nm": 0.6, "colour_CIELAB": {"L*": 87, "a*": -1, "b*": -2, "C*": 2}, "sunlight_absorbed_by_an_opaque_piece_percent": 27, "daylight_through_a_10_nm_film_percent": 19, "width_of_hyperbolic_range_eV": 0.0, "absorption_of_a_small_sphere_in_water_um2_per_um3": {"400 to 700 nm": 13, "700 to 1350 nm": 3.8}, "mean_interband_ε2_from_800_to_2500_nm": 44}, "structure": {"cell": {"a": 4.518, "b": 12.22, "c": 6.929}, "sites": [["Mg", "4d", 0, 0.2112, 0], ["Ag", "2a", 0, 0, 0.1651], ["Ag", "4d", 0, 0.1498, 0.4898], ["Ag", "4d", 0, 0.3607, 0.7023], ["Ag", "4d", 0, 0.3694, 0.2961], ["Al", "2a", 0, 0, 0.7757], ["Al", "2b", 0, 0.5, 0.9915]], "relaxed_in": "r²SCAN", "starting_structure": "a calculated one from the Alexandria database"}, "ground_state": {"method": "r²SCAN", "program": "dft", "energy_above_hull_meV_per_atom": 56, "magnetic_order": "none"}, "notes_on_the_results": {"notes": ["The free electrons' plasma energy is 5.75 eV (6.7 along a, 4.4 along b and 5.9 along c). The plasmon is given for light polarised along a, where the crystal conducts best. That polarisation's ε₁ first rises through zero at 7.56 eV, but with an ε₂ of 2.1 that is too damped to count as a plasmon. With such a loss a zero counts only if its width is under a fifth of its energy, and this one's width is more than that energy. That polarisation has no plasmon up to 21 eV. By axis, the lowest plasmons are: none under 8 eV (a zero at 7.56 eV is too damped) along a, 7.50 eV (a zero at 0.36 eV is too damped) along b and none under 8 eV along c.", "Up to 8 eV, the mean ε₂ of the transitions between bands has a local peak of 137 at 0.4 eV. For light polarised along a, the ε₂ of the transitions between bands is already over 1 at 0.3 eV, the lowest energy that is looked at, so no onset is given.", "At 633 nm, by axis, ε is −15 + 22i along a, −19 + 21i along b and −5.5 + 21i along c. Depending on the polarisation, it reflects 70% along a, 74% along b and 60% along c, a contrast of 14 points.", "Between 0.5 and 5 eV, a small sphere of it in water absorbs with its most prominent peak at 4.60 eV, where its cross-section for each volume is 171 μm² per μm³ and ε is −3.3 + 2.7i for the polarisation that absorbs most. The sphere's plasmon needs ε₁ near −3.5 and a small ε₂.", "From 7.51 eV to 8 eV, the highest that is looked at, ε₁ is negative for one polarisation and positive for another. But to count as hyperbolic it has to be larger in size than ε₂ in both, and no such range is 0.05 eV wide. Within that stretch it comes nearest at 7.99 eV, where ε is −0.03 + 2.2i along a, 0.07 + 2.0i along b and −0.14 + 2.0i along c."]}, "run_times": {"this_property": ["r²SCAN single point with independent-particle optics (11 atoms, 320 k-points, 160-point k-mesh for the optics, 139 bands, k·p interpolation between the k-points): 4.2 min on 4 vCPUs (Intel Xeon)."]}}